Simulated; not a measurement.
{"formula": "C10H7F3N2O2", "space_group": "P2_1", "property": "Bader charges", "method": {"name": "r²SCAN+rVV10, with Bader's analysis of the density", "program": "our DFT code", "known_error": "In our tests on over 100 crystals, our DFT code's and VASP's mean charges of an element differed by 0.01 e in the median, and by about 0.3 e at most, in perchlorates, where our DFT code's match a calculation with all the electrons."}, "notes": ["Sites are numbered by element in the order of the structure's list, and are given only where an element's atoms differ by 0.05 e or more.", "A Bader charge is not an oxidation state: in a salt it's usually smaller, and in an alloy it also counts how the atoms share the space.", "Our own script averages the atoms' charges, and gives any maximum of the density on a bond between two like atoms of a non-metal or metalloid to those atoms.", "The remaining notes are on the crystal's structure and ground state.", "In a crystal of molecules, the gap in r²SCAN+rVV10 was typically 35 to 45% narrower than by G₀W₀ in our tests."], "values": {"mean_charges_e": {"C": 0.31, "H": 0.1, "O": -0.48, "N": -0.41, "F": -0.67}, "charges_of_unlike_sites_e": {"C1": 1.94, "C2": -0.03, "C3": -0.02, "C4": 0.15, "C5": -0.06, "C6": -0.02, "C7": 1.0, "C8": -0.04, "C9": -0.02, "C10": 0.21, "H1": 0.08, "H2": 0.06, "H3": 0.08, "H4": 0.08, "H5": 0.06, "H6": 0.18, "H7": 0.14, "N1": -1.27, "N2": 0.45}, "mean_basin_volumes_Å3": {"C": 9.5, "H": 6.2, "O": 16.1, "N": 13.7, "F": 15.1}}, "structure": {"cell": {"a": 7.837, "b": 6.558, "c": 9.986, "beta": 94.39}, "sites": [["C", "2a", 0.0627, 0, 0.3384], ["C", "2a", 0.2275, 0.8293, 0.0632], ["C", "2a", 0.2406, 0.8631, 0.9272], ["C", "2a", 0.2482, 0.947, 0.3052], ["C", "2a", 0.2659, 0.9852, 0.1556], ["C", "2a", 0.2914, 0.0528, 0.8824], ["C", "2a", 0.2738, 0.7306, 0.3355], ["C", "2a", 0.3153, 0.1762, 0.1107], ["C", "2a", 0.3279, 0.209, 0.9742], ["C", "2a", 0.3673, 0.0785, 0.3998], ["H", "2a", 0.2125, 0.741, 0.8562], ["H", "2a", 0.1878, 0.6807, 0.097], ["H", "2a", 0.3026, 0.0788, 0.7764], ["H", "2a", 0.3437, 0.3002, 0.1806], ["H", "2a", 0.3677, 0.3573, 0.9399], ["H", "2a", 0.3306, 0.2383, 0.395], ["H", "2a", 0.3708, 0.0227, 0.5029], ["O", "2a", 0.3706, 0.7237, 0.6403], ["O", "2a", 0.3963, 0.3965, 0.661], ["N", "2a", 0.291, 0.5592, 0.3573], ["N", "2a", 0.452, 0.5654, 0.6379], ["F", "2a", 0.0501, 0.388, 0.7364], ["F", "2a", 0.0302, 0.1966, 0.3135], ["F", "2a", 0.0401, 0.9644, 0.468]], "relaxed_in": "r²SCAN+rVV10", "starting_structure": "a measured one from the Crystallography Open Database"}, "ground_state": {"method": "r²SCAN+rVV10", "program": "our DFT code", "energy_above_hull_meV_per_atom": 446, "magnetic_order": "none"}, "notes_on_the_results": {"notes": ["The basins leave out 5% of the cell, where the density is under 0.001 electrons per bohr³.", "The remaining notes are on the crystal's structure and ground state.", "Its volume ends 9% smaller than in the measured structure from which it began. The calculation leaves out thermal and zero-point expansion."]}, "run_times": {"this_property": ["Our DFT code, r²SCAN+rVV10 single point with Bader charges (48 atoms, 72 k-points): 44 s on 16 vCPUs (Intel Xeon)."]}}